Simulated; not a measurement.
{"fragment": "cyclo[C(CHCH)CHCHCHCH]", "formula": "C7H6", "face": "Rh(100)", "about": "Part of a network of reactions for the thermal atomic layer deposition of Rh on itself. The slab was cut from the crystal at rev-vdW-DF2's lattice (a = 3.811 Å), and is 7.6 Å thick, with its lowest 60% of atoms held. In rev-vdW-DF2 its surface energy is 14% above that of the lowest face that was tried, (111). In rev-vdW-DF2's tests of this slab with Cl, CO and an adatom, a finer k-mesh than the energies' moved an energy of adsorption by up to 0.01 eV (0.6%), a wider cell (where the site was the same) by 0.007 eV (0.4%), and more held layers by 0.02 eV (1.1%), where the percentages are of those energies' mean size.", "method": "Plane-wave PAW DFT. rev-vdW-DF2 made the structures and vibrations, from starts that learned potentials proposed, and r²SCAN+rVV10, optB88-vdW and RPBE are single points on those structures. optB88-vdW is close kin to rev-vdW-DF2, so their agreement shows little, and RPBE has no dispersion, so it binds large fragments too weakly. A star marks what is adsorbed. Each fragment is alone in its cell on a clean face, where a film that grows is crowded and rough. Energies are electronic, with no zero-point energy unless they say so. The slab is Rh80, with its lowest 48 atoms held, in a cell of 1.16 nm² by 22.5 Å, with a dipole correction. Its k-mesh is 2×2 shifted for structures and 3×3 for energies, which are extrapolated from a Gaussian smearing of 0.2 eV. Each energy had a search for lower electronic states. rev-vdW-DF2's also tested for a magnet, and the other methods have spin only where it found one. Free molecules and solids were relaxed in rev-vdW-DF2 too, in cells and meshes of their own, and each method has one cutoff for them and the slab. Atoms count as bonded within 1.22 times the sum of their covalent radii plus 0.1 Å, and hollows of different stacking aren't told apart. Wavenumbers are with the slab held still, so by the reduced mass the stretch of a bond to one of its atoms is too low, by up to about half where that atom is much the lighter.", "search": "The learned potential PET-MAD relaxed 112 starts, which were made by docking it at random sites. It then tried 96 changes to the lowest. Another learned potential relaxed 144 more starts. DFT relaxed 2 of the proposed structures.", "known_errors": ["Against 9 binding energies of H, O and small molecules on Ru, Rh and Ir, derived from measurements, the mean absolute error was 0.33 eV (29% of the mean size) in rev-vdW-DF2, 0.49 (43%) in r²SCAN+rVV10, 0.33 (29%) in optB88-vdW and 0.29 (25%) in RPBE. In rev-vdW-DF2, all of them were too strong. RPBE's error is mostly that of NH₃ and two alkanes, which it binds too weakly or not at all. In rev-vdW-DF2, 7 differences between them of over 0.2 eV (0.61 on average) were 25% off, and 100% had the right sign. So rev-vdW-DF2 missed our pass mark (0.2 eV and 25%, with differences under 50% off and 85% right in sign). Trends between faces are barely tested. No measured case had a halogen, a precursor or a large ligand, or was on Mo or a compound.", "A random 75 early fragments were searched again, about three times as hard and from another seed. In rev-vdW-DF2 that found a state over 0.1 eV lower (3% of a mean formation energy) in 6 of them, by at most 0.8 eV. The larger ones among them had had about 50 to 65 starts on PET-MAD, where later ones have 112."], "first_starts_that_became_something_else_on_PET-MAD": {"cyclo[C(CHCH)CCHCHCH]* + H*": 10, "cyclo[C(CHCH)CHCCHCH]* + H*": 5, "cyclo[C(CCH)CHCHCHCH]* + H*": 3, "cyclo[C(CHC)CHCHCHCH]* + H*": 1, "others": 2}, "formation_energy_eV": {"reaction": "7 CH4(g) → cyclo[C(CHCH)CHCHCHCH]* + 11 H2(g)", "rev-vdW-DF2": 4.98, "r²SCAN+rVV10": 5.58, "optB88-vdW": 5.13, "RPBE": 7.72, "range": "2.74 eV, 47% of their mean size (0.60 eV without RPBE)", "signs": "agree"}, "in_rev-vdW-DF2": {"bonded": "C to 2 Rh; C to 1 Rh (×6)", "bonds_to_the_slab_Å": {"C1–Rh(s)": [2.01, 2.11], "C3–Rh(s)": [2.33], "C5–Rh(s)": [2.18], "C6–Rh(s)": [2.22], "C8–Rh(s)": [2.17], "C10–Rh(s)": [2.17], "C12–Rh(s)": [2.09]}, "own_bonds_Å": {"C1–C3": 1.43, "C3–C5": 1.46, "C5–C6": 1.45, "C6–C8": 1.46, "C8–C10": 1.48, "C5–C12": 1.48, "C10–C12": 1.48}, "bader_charge_e": -0.41, "bader_charges_e": {"C1": -0.23, "C3": -0.07, "C5": -0.07, "C6": -0.1, "C8": -0.09, "C10": -0.1, "C12": -0.09}, "work_function_eV": {"clean": 5.37, "with_it": 4.54}, "d_band_centre_of_the_bonded_atoms_when_clean_eV": -1.69, "largest_move_of_a_slab_atom_Å": 0.15, "wavenumbers_cm-1": "88 124 185 303 326 353 382 434 476 510 577 598 640 726 738 744 766 802 832 857 873 917 953 1011 1035 1123 1165 1191 1243 1259 1284 1327 1389 2965 2991 3010 3030 3043 3083", "poses_and_their_eV_above_it_on_the_structures_mesh": [["C to 2 Rh; C to 1 Rh (×6)", 0.0], ["C to 2 Rh (×2); C to 1 Rh (×5)", 0.47]], "structure_Å": "C1 0.00 0.00 1.66; H2 -0.01 -0.91 2.28; C3 0.83 1.08 2.10; H4 1.63 0.85 2.81; C5 0.51 2.50 1.99; C6 1.49 3.57 2.09; H7 2.50 3.45 2.48; C8 0.79 4.86 2.07; H9 1.18 5.72 2.62; C10 -0.66 4.58 2.02; H11 -1.35 5.19 2.61; C12 -0.84 3.11 1.98; H13 -1.66 2.64 2.52; Rh(s) 1.47 -0.02 0.15; Rh(s) -1.27 -0.02 0.10; Rh(s) 1.50 2.68 0.06; Rh(s) 1.44 5.37 0.06; Rh(s) -1.24 5.34 0.07; Rh(s) -1.28 2.69 -0.02"}, "run_times": ["a search for a fragment's poses with the learned potential PET-MAD (93 atoms): 777 s on 16 vCPUs (AMD EPYC).", "relaxations with a learned potential, and not DFT (93 atoms): 11 s on one shared H100.", "rev-vdW-DF2 relaxation of a slab, 3 runs (80 to 93 atoms): 67 to 170 s each on 16 vCPUs (AMD EPYC, Intel Xeon).", "rev-vdW-DF2 single point on a slab, with a search for lower electronic states, 3 runs (80 to 93 atoms): 26 to 642 s each on 16 vCPUs (AMD EPYC, Intel Xeon).", "r²SCAN+rVV10 single point on a slab, with a search for lower electronic states, 2 runs (80 to 93 atoms): 309 to 449 s each on 16 vCPUs (Intel Xeon).", "optB88-vdW single point on a slab, with a search for lower electronic states, 2 runs (80 to 93 atoms): 98 to 181 s each on 16 vCPUs (Intel Xeon).", "RPBE single point on a slab, with a search for lower electronic states, 2 runs (80 to 93 atoms): 41 to 129 s each on 16 vCPUs (Intel Xeon).", "rev-vdW-DF2 force constants of an adsorbate by finite differences in the DFT code, 3 runs (93 atoms): 546 to 1,201 s each on 16 vCPUs (AMD EPYC, Intel Xeon)."]}